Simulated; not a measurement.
{"material": "amorphous Hf₅₂Y₂₇Si₂₁ oxide", "family": "amorphous high-κ oxides", "design": {"base": "Hf", "second": "Si", "second_percent": 21, "third": "Y", "third_percent": 27, "fourth": null, "fourth_percent": 0, "nitrogen": 0}, "nominal_atomic_percent": {"Hf": 18.15, "O": 65.1, "Si": 7.33, "Y": 9.42}, "method": "One cell of this glass, which learned potentials quenched from the melt and DFT then relaxed. One cell's values scatter about the glass's. Springs kept the hot anions from pairing. So fast a quench leaves more disorder than a real glass has, and the composition may really crystallise or unmix. VASP then calculated the cells in r²SCAN+rVV10 at one k-point, without spin. A cell counts as relaxed if no force is over 0.15 eV/Å. A learned potential proposes how the ions follow a strain or a field, and directions in which it slides are pinned. That can leave one cell's modulus a fifth too high. The moduli are Voigt's averages, an upper bound. Neighbours are counted within 1.32 times the cation's usual distance to its three nearest anions, and their means are over the cations. The mean bond length averages each kind of bond's median. The formation energy is from the elements' crystals and molecules, whose runs had their own cutoff and k-meshes, with no correction. The electrons' responses are plain r²SCAN's. The spectrum is of independent electrons on a finer mesh, with the empty bands raised by HSE06's shift. Tauc's line is fitted where α is 30,000 to 200,000 per cm, and no gap is given where it ends well below the cells' lowest transitions. The index is at 633 nm, from ε∞ in a finite field, with that spectrum's dispersion.", "check_against_measurements": {"summary": "Against measurements on dense films and bulk glasses of oxides and oxynitrides, this method's mean error, and its root-mean-square error in a change, were: density 1% low and 5% (45 cases); Young's modulus 18% low and 21% (29 cases); index 1% high and 3% (34 cases); dielectric constant κ 3% low and 37% (76 cases); Tauc gap 13% low and 23% (31 cases, and 1 with no value). Over amorphous materials of all sorts, they were 1% high and 2% for 50 bond lengths, and 1% high and 13% for 53 coordination numbers. No formation energy or thermal conductivity was compared.", "properties": {"density": {"bar": "met", "least_change_taken_as_resolved": "12%"}, "Young's modulus": {"bar": "missed, with an error in a change of 21% (23% among films), against a bar of 11% and 64% for predicting no change", "least_change_taken_as_resolved": "26%"}, "refractive index": {"bar": "missed, with an error in a change of 4.1% among films, against a bar of 3.5% and 19% for predicting no change", "least_change_taken_as_resolved": "7%"}, "dielectric constant κ": {"bar": "missed, with an error in a change of 37% (45% among films), against a bar of 15% and 90% for predicting no change", "least_change_taken_as_resolved": "57%"}, "Tauc gap": {"bar": "missed, with an error in a change of 23%, against a bar of 9% and 39% for predicting no change", "least_change_taken_as_resolved": "26%"}, "mean bond length": {"bar": "missed, with an error in a change of 2.7% among films, against a bar of 2% and 22% for predicting no change", "least_change_taken_as_resolved": "4%"}, "mean coordination number": {"bar": "missed, with an error in a change of 13% (15% among films), against a bar of 10% and 69% for predicting no change", "least_change_taken_as_resolved": "17%"}}}, "atoms_in_the_cell": {"Hf": 18, "O": 64, "Si": 8, "Y": 8}, "density_g_per_cm3": 6.842, "youngs_modulus_gpa": 124.152, "mean_coordination": 5.765, "mean_bond_length_angstrom": 2.075, "formation_energy_ev_per_atom": -3.573, "bulk_modulus_gpa": 101.282, "shear_modulus_gpa": 47.909, "failures": [], "structure_from_the_learned_potential": {"cubic_cell_side_angstrom": 10.808, "positions_angstrom": {"Hf": [[2.152, 7.819, 7.199], [7.505, 10.729, 6.596], [8.341, 7.683, 7.248], [6.657, 3.837, 1.203], [8.197, 1.465, 10.6], [10.428, 5.184, 5.63], [2.123, 0.078, 2.096], [5.272, 1.52, 9.287], [8.818, 6.587, 0.717], [4.784, 1.43, 5.786], [3.049, 4.305, 10.22], [6.877, 0.629, 3.258], [1.296, 5.357, 2.137], [0.127, 5.932, 8.742], [3.995, 2.609, 2.623], [10.628, 2.507, 1.266], [4.969, 8.16, 5.621], [4.393, 5.84, 2.419]], "O": [[8.696, 3.131, 1.07], [9.462, 5.473, 9.996], [0.984, 3.659, 5.545], [1.188, 9.617, 0.818], [2.086, 9.64, 8.849], [6.063, 2.099, 2.031], [4.347, 6.786, 7.125], [0.156, 6.121, 3.836], [3.015, 4.482, 3.057], [3.769, 9.166, 7.01], [4.566, 4.029, 0.998], [9.895, 7.828, 8.603], [8.446, 6.439, 2.81], [2.481, 7.198, 2.674], [8.751, 0.466, 8.594], [8.744, 4.052, 4.922], [5.07, 7.583, 1.518], [9.173, 6.938, 5.242], [5.822, 10.157, 5.643], [1.202, 3.845, 0.676], [4.489, 10.462, 9.262], [7.134, 5.548, 0.273], [6.636, 2.903, 10.069], [10.168, 0.976, 10.735], [0.279, 1.419, 7.83], [9.13, 2.933, 9.089], [10.771, 6.575, 1.244], [9.906, 8.652, 3.248], [2.745, 7.58, 5.256], [6.066, 4.704, 2.92], [8.258, 0.576, 1.713], [9.311, 5.493, 7.377], [0.894, 6.218, 6.783], [2.318, 1.901, 3.726], [4.585, 7.774, 9.578], [5.042, 6.611, 4.2], [3.765, 9.741, 1.352], [4.14, 8.953, 3.741], [1.72, 7.113, 9.11], [9.163, 9.483, 6.614], [3.846, 3.053, 6.014], [6.071, 1.324, 7.494], [8.406, 8.472, 0.275], [4.733, 1.048, 3.805], [3.564, 2.566, 9.302], [3.272, 0.808, 7.206], [6.287, 9.712, 2.461], [6.727, 2.143, 5.002], [0.884, 9.191, 6.572], [0.265, 0.828, 2.311], [3.065, 1.622, 1.248], [8.259, 0.019, 4.626], [0.088, 1.375, 4.948], [1.534, 4.376, 8.813], [7.116, 9.198, 7.98], [6.946, 4.194, 6.691], [2.81, 5.913, 0.708], [6.595, 0.322, 10.349], [0.275, 3.495, 3.067], [1.673, 9.607, 3.72], [6.726, 6.671, 8.498], [6.811, 7.505, 5.87], [4.57, 5.157, 9.185], [8.687, 2.009, 6.648]], "Si": [[3.38, 10.272, 8.11], [5.045, 6.571, 8.572], [2.589, 8.292, 3.849], [9.552, 1.806, 8.047], [0.926, 2.544, 4.286], [9.654, 7.13, 3.663], [4.887, 9.012, 2.258], [7.76, 3.103, 5.831]], "Y": [[6.391, 8.993, 9.998], [10.47, 10.148, 4.89], [2.691, 8.101, 0.057], [7.016, 5.713, 4.646], [10.696, 9.89, 8.397], [9.857, 9.894, 1.359], [2.164, 2.775, 7.369], [7.664, 4.645, 8.883]]}}, "structure_relaxed_by_dft": {"cubic_cell_side_angstrom": 10.788, "positions_angstrom": {"Hf": [[2.16, 7.771, 7.198], [7.492, 10.699, 6.599], [8.325, 7.662, 7.244], [6.657, 3.831, 1.205], [8.183, 1.455, 10.58], [10.404, 5.176, 5.626], [2.136, 0.104, 2.101], [5.269, 1.517, 9.266], [8.786, 6.592, 0.712], [4.769, 1.405, 5.759], [3.031, 4.266, 10.219], [6.877, 0.627, 3.258], [1.297, 5.362, 2.134], [0.12, 5.909, 8.738], [4.007, 2.627, 2.627], [10.613, 2.509, 1.254], [4.961, 8.144, 5.607], [4.393, 5.836, 2.384]], "O": [[8.684, 3.137, 1.067], [9.414, 5.462, 9.979], [0.992, 3.667, 5.528], [1.194, 9.615, 0.826], [2.083, 9.617, 8.844], [6.056, 2.096, 2.032], [4.324, 6.756, 7.107], [0.158, 6.11, 3.828], [3.011, 4.491, 3.041], [3.769, 9.137, 6.999], [4.562, 4.023, 0.993], [9.874, 7.804, 8.602], [8.426, 6.424, 2.805], [2.475, 7.203, 2.654], [8.727, 0.462, 8.581], [8.746, 4.029, 4.9], [5.048, 7.588, 1.492], [9.157, 6.922, 5.241], [5.806, 10.134, 5.631], [1.206, 3.852, 0.662], [4.485, 10.446, 9.237], [7.094, 5.559, 0.292], [6.626, 2.895, 10.054], [10.159, 0.976, 10.706], [0.283, 1.406, 7.807], [9.113, 2.934, 9.062], [10.743, 6.575, 1.235], [9.893, 8.643, 3.26], [2.738, 7.56, 5.244], [6.039, 4.674, 2.926], [8.257, 0.588, 1.716], [9.289, 5.474, 7.366], [0.89, 6.199, 6.783], [2.321, 1.906, 3.72], [4.553, 7.756, 9.551], [5.039, 6.62, 4.162], [3.773, 9.76, 1.356], [4.135, 8.946, 3.736], [1.705, 7.094, 9.119], [9.149, 9.453, 6.617], [3.847, 3.043, 5.977], [6.061, 1.325, 7.469], [8.387, 8.479, 0.271], [4.717, 1.02, 3.774], [3.555, 2.545, 9.278], [3.255, 0.791, 7.167], [6.304, 9.678, 2.465], [6.708, 2.14, 4.962], [0.892, 9.155, 6.573], [0.269, 0.841, 2.307], [3.06, 1.658, 1.237], [8.25, 0.013, 4.63], [0.075, 1.391, 4.936], [1.528, 4.359, 8.794], [7.093, 9.176, 7.973], [6.938, 4.176, 6.669], [2.819, 5.902, 0.706], [6.576, 0.321, 10.34], [0.281, 3.499, 3.046], [1.679, 9.611, 3.722], [6.702, 6.656, 8.486], [6.795, 7.472, 5.872], [4.559, 5.126, 9.174], [8.658, 1.981, 6.628]], "Si": [[3.37, 10.246, 8.091], [5.022, 6.544, 8.56], [2.584, 8.285, 3.844], [9.536, 1.8, 8.026], [0.922, 2.553, 4.272], [9.634, 7.118, 3.662], [4.888, 9.01, 2.257], [7.751, 3.084, 5.8]], "Y": [[6.358, 8.974, 9.996], [10.463, 10.134, 4.905], [2.678, 8.092, 0.069], [6.988, 5.689, 4.634], [10.679, 9.861, 8.403], [9.855, 9.874, 1.373], [2.169, 2.772, 7.344], [7.63, 4.632, 8.858]]}}, "run_times": ["melt and quench on the learned potential PET-MAD-S 1.6 (with VASP's single points, to correct its pressure), 6 runs (98 to 103 atoms): 6,054 to 7,812 s each on 4 vCPUs (AMD EPYC).", "r²SCAN+rVV10 relaxation in VASP, 6 runs (98 to 103 atoms): 264 to 764 s each on 16 vCPUs (AMD EPYC, Intel Xeon).", "r²SCAN response to a field in VASP, 4 runs (98 to 100 atoms): 994 to 2,345 s each on 16 vCPUs (AMD EPYC, Intel Xeon).", "r²SCAN+rVV10 force constants in VASP, 4 runs (98 to 100 atoms): 741 to 1,071 s each on 16 vCPUs (AMD EPYC).", "r²SCAN+rVV10 elastic constants in VASP, 5 runs (98 to 103 atoms): 900 to 1,162 s each on 16 vCPUs (AMD EPYC, Intel Xeon).", "HSE06 levels in VASP, 4 runs (98 to 100 atoms): 114 to 282 s each on 16 vCPUs (AMD EPYC, Intel Xeon).", "r²SCAN optical spectrum in VASP, 4 runs (98 to 100 atoms): 613 to 1,107 s each on 16 vCPUs (AMD EPYC, Intel Xeon).", "r²SCAN+rVV10 elastic constants in VASP, with no result: 1,373 s on 16 vCPUs (Intel Xeon)."]}